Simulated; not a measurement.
{"formula": "Co3Pd", "space_group": "Pm-3m", "property": "magnetic ground state among collinear orders", "method": {"name": "r²SCAN", "program": "dft", "known_error": "On metals of V to Ni other than oxides and halides in our tests, it told rightly whether a magnet has a net moment or is an antiferromagnet in 82 of 96, made strong magnets' net moments 14% too large on average, and gave moments to 13 of 22 that have no magnetic order. Its competing phases and elements may have used any of our builds. Put on one zero, their energies agreed within 0.13 meV per atom in nine of ten, but about one magnetic run in fifty ended in another state."}, "notes": ["The moments are spins alone, and a site's is that within a sphere whose radius is about 0.4 of its atom's shortest bond.", "Moments that are too large can reverse the polarisation's sign, as they do in iron.", "r²SCAN puts the magnetic metals Cr, Fe and Co too low in energy beside many of their compounds, so one that has been made can seem unstable, most of all where that element is among its competing phases.", "In our tests r²SCAN made most magnetic metals' net moments too large, a few by over half. A weak moment can be several times too large, and even a large one may not be real."], "caution": "Some of these results are doubtful; see the notes after them.", "structure": {"cell": {"a": 3.635}, "sites": [["Co", "3c", 0, 0.5, 0.5], ["Pd", "1a", 0, 0, 0]], "relaxed_in": "r²SCAN", "starting_structure": "a calculated one from the Alexandria database"}, "values": {"magnetic_order": "ferromagnetic", "kind_of_order_is_decided_in_this_method": true, "net_moment_μB_per_formula_unit": 6.1, "magnetisation_T": 1.48, "site_moments_μB": {"Co": 2.08, "Pd": 0.25}, "spin_polarisation_at_fermi_level_percent": -62, "list_of_orders": [{"order": "parallel spins", "energy_meV_per_magnetic_atom": 0}, {"order": "spins opposed in 1/4 of the Co–Co pairs at 2.57 Å and half at 3.63 Å", "energy_meV_per_magnetic_atom": 195}, {"order": "spins opposed in 1/3 of the Co–Co pairs at 2.57 Å and 1/3 at 3.63 Å", "energy_meV_per_magnetic_atom": 212}, {"order": "spins opposed in half of the Co–Co pairs at 2.57 Å and 2/3 at 3.63 Å", "energy_meV_per_magnetic_atom": 275}]}, "ground_state": {"method": "r²SCAN", "program": "dft", "energy_above_hull_meV_per_atom": 56}, "notes_on_the_results": {"notes": ["By their coarse meshes of k-points, the list's energies can be several meV off.", "The polarisation is averaged over about 0.1 eV, and is negative since it favours the minority spin.", "Another structure of this formula, one built by analogy with a form of Co₃Pt, in space group P6_3/mmc, lies 32 meV per atom below the crystal.", "This is the lowest state found from eight collinear starts. The list's distances and energies, per Co, are from rougher runs with fewer k-points, on the structure relaxed from parallel spins. With the two compared states relaxed and with the full k-points, the best other state of short period (spins opposed in 1/3 of the pairs at 2.57 Å and 1/3 at 3.63 Å) lies 175 meV per Co higher. An order that turns over less often, as with two layers up and two down, or unevenly, as with one spin in four, lies closer to parallel spins, at +141 meV per Co with the full k-points, but isn't counted as the best other state. The list leaves out further states, from +305 up."]}}